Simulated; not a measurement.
{"formula": "Sr14Al8As3", "space_group": "R-3", "property": "relaxed structure and formation energy", "method": {"name": "r²SCAN", "program": "dft", "known_error": "On alloys and other crystals with few anions or none in our tests, it missed measured formation enthalpies by 0.05 eV per atom and volumes by 1.5% on average. Its competing phases and elements may have used any of our builds. Put on one zero, their energies agreed within 0.13 meV per atom in nine of ten, but about one magnetic run in fifty ended in another state."}, "notes": ["A learned potential took the relaxation's first steps, and DFT finished it. No distortion of lower symmetry was looked for, except any that an order of spins or orbitals brings, so the crystal may be unstable against one.", "The hull is built from a list of measured and predicted phases of these elements, in the same method. Most of those were relaxed by a learned potential and then loosely by DFT, which in a few left the potential's cell as it was.", "The states at the Fermi level are averaged over about 0.1 eV.", "A label such as Sr1 counts that element's sites, in the structure's order.", "The formation energy is relative to fcc Sr (ferromagnetic in r²SCAN, unlike the real metal; the moments lower that metal by about 8 meV per Sr atom), fcc Al and black As (not its usual form).", "Our list of phases has no other structure of this formula, so none was compared."], "caution": "Some of these results are doubtful; see the notes after them.", "structure": {"cell": {"a": 11.907, "c": 39.901}, "sites": [["Sr", "3a", 0, 0, 0], ["Sr", "3b", 0, 0, 0.5], ["Sr", "6c", 0, 0, 0.0915], ["Sr", "18f", 0.0027, 0.3745, 0.7896], ["Sr", "18f", 0.007, 0.494, 0.3034], ["Sr", "18f", 0.0211, 0.7308, 0.784], ["Sr", "18f", 0.0855, 0.8663, 0.2899], ["Al", "6c", 0, 0, 0.223], ["Al", "6c", 0, 0, 0.3569], ["Al", "18f", 0.0054, 0.8724, 0.1672], ["Al", "18f", 0.0557, 0.9084, 0.4143], ["As", "18f", 0.0678, 0.5458, 0.6171]], "relaxed_in": "r²SCAN", "before_relaxation": {"source": "a guess, made by putting other elements into another crystal's structure, and relaxing or resizing it with learned potentials", "space_group": "R-3", "cell": {"a": 11.912, "c": 39.752}, "sites": [["Sr", "3a", 0, 0, 0], ["Sr", "3b", 0, 0, 0.5], ["Sr", "6c", 0, 0, 0.092], ["Sr", "18f", 0.0017, 0.3732, 0.7889], ["Sr", "18f", 0.0068, 0.493, 0.3026], ["Sr", "18f", 0.0216, 0.7316, 0.7834], ["Sr", "18f", 0.0805, 0.8644, 0.2897], ["Al", "6c", 0, 0, 0.2233], ["Al", "6c", 0, 0, 0.3564], ["Al", "18f", 0.0093, 0.8735, 0.1677], ["Al", "18f", 0.0582, 0.9095, 0.4132], ["As", "18f", 0.0678, 0.547, 0.6175]]}}, "values": {"formation_energy_eV_per_atom": -0.572, "energy_above_hull_meV_per_atom": 4, "cohesive_energy_eV_per_atom": 3.07, "band_gap_eV": 0.0, "states_at_fermi_level_per_eV_per_atom": 0.31, "unenhanced_sommerfeld_coefficient_mJ_per_K2_per_mol_of_atoms": 0.74, "density_g_per_cm3": 3.39, "volume_Å3_per_atom": 32.66, "magnetic_order": "ferromagnetic", "kind_of_order_is_decided_in_this_method": true, "net_moment_μB_per_formula_unit": 2.61, "dimensions_of_bonding": 3, "is_polar": false, "nearest_neighbours_Å": {"Al–Al": 2.66, "Sr–As": 3.21, "Sr–Al": 3.31}, "neighbours": {"Sr1": "6 As at 3.38 Å [SrAs₆ octahedron]", "Sr2": "6 Al at 3.75 Å and 6 Sr at 4.16 Å", "Sr3": "3 As at 3.21 Å, 3 Al at 3.40 Å and 4 Sr (1 at 3.65 and 3 at 3.93 Å)", "Sr4": "5 Al at 3.34 to 4.07 Å, 1 As at 3.59 Å and 8 Sr at 3.78 to 4.24 Å", "Sr5": "3 As (1 at 3.24, 1 at 3.26 and 1 at 3.34 Å), 3 Al (1 at 3.35, 1 at 3.38 and 1 at 3.78 Å) and 4 Sr at 3.71 to 4.08 Å", "Sr6": "5 Al at 3.31 to 3.52 Å, 1 As at 3.35 Å and 7 Sr at 3.68 to 4.31 Å", "Sr7": "2 As at 3.23 and 3.96 Å, 3 Al (1 at 3.48 and 2 at 3.51 Å) and 6 Sr at 3.68 to 4.08 Å", "Al1 and Al4": "3 Al at 2.66 to 2.76 Å and 6 Sr at 3.34 to 3.78 Å", "Al2": "3 Al at 2.76 Å and 6 Sr (3 at 3.38 and 3 at 3.51 Å)", "Al3": "3 Al (2 at 2.69 and 1 at 2.71 Å) and 7 Sr at 3.31 to 3.89 Å", "As": "9 Sr at 3.21 to 3.96 Å"}, "lowest_mixture_of_other_formulas": [{"formula": "Sr8Al7", "space_group": "P2_13", "share_of_atoms": 0.65, "formation_energy_eV_per_atom": -0.244, "structure_is_from": "the Materials Project"}, {"formula": "Sr5As3", "space_group": "P6_3/mcm", "share_of_atoms": 0.32, "formation_energy_eV_per_atom": -1.277, "structure_is_from": "the Materials Project"}, {"formula": "Sr4Al5", "space_group": "P6_3/mmc", "share_of_atoms": 0.03, "formation_energy_eV_per_atom": -0.282, "structure_is_by_analogy": true}], "energy_above_that_mixture_meV_per_atom": 4}, "notes_on_the_results": {"notes": ["Through their 1 to 6 As, Sr1 and Sr3 to Sr7 each share faces with 0 to 8 Sr, edges with 0 to 3 Sr, and corners with 8 to 24 Sr (Sr–As–Sr 60 to 142°). That count leaves out Al.", "The relaxed crystal is itself among the listed phases, one built by analogy with a form of Sr₁₄Al₈Ge₃.", "DFT often gives a metal weak moments that the real one lacks, so this one's may not be real."]}, "run_times": {"relaxation_and_ground_state": ["The learned potential PET-MAD, first guess at the structure, which DFT may not use (50 atoms): 12 s on 4 vCPUs (AMD EPYC).", "r²SCAN single point, 9 runs: from 7 s (50 atoms, 25 k-points, light settings) to 7.0 min (100 atoms, 40 k-points, spin-polarised) on 16 vCPUs, summing to 20 min.", "r²SCAN relaxation, 2 runs (spin-polarised): 2.0 min (50 atoms, 25 k-points, 6 steps) and 7.4 min (100 atoms, 18 k-points, 5 steps) on 16 vCPUs (Intel Xeon).", "r²SCAN single point with band energies, 2 runs (50 atoms, 81 k-points, spin-polarised): 2.2 min (bands at 10 k-points) and 5.5 min (bands at 50 k-points) on 16 vCPUs (Intel Xeon).", "Together these used 9.8 vCPU-hours."]}}